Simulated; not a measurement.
{"formula": "La5RhSn2", "space_group": "Pbam", "property": "optical response and colour of a metal", "method": {"name": "r²SCAN", "program": "dft", "known_error": "In our tests on 21 metals, its reflectance near 633 nm missed the measured one by 4 percentage points in the median, but by 19 to 28 in copper, TiN and AuAl₂, and in an earlier test by 38 in VN."}, "notes": ["The spectrum is that of independent particles, without local fields or spin–orbit coupling. The free electrons' damping isn't calculated, but taken as 0.1 eV. The transitions between bands are smeared by 0.1 eV, and their lifetimes, which would smooth peaks and dips, are left out.", "A reflectance is a flat surface's at normal incidence, and the colour is that of its mirror reflection in daylight. They and ε are means over polarisations. The film is free-standing and has that mean ε, and the sunlight is AM1.5G. The sphere is far smaller than the wavelength, and a value for a range is a mean over photon energy.", "r²SCAN misplaces the f levels of La, so the transitions from or to them are unreliable.", "The lowest plasmon is taken as the first energy at which ε₁ rises through zero with an ε₂ under 2, or under 5 if that zero is sharp. The strongest peak of energy loss can lie far higher. Over 8 eV ε₁ often grazes zero, so the plasmon can be many eV wide, and another zero could have counted. Its energy hasn't been tested against measurement."], "structure": {"cell": {"a": 8.382, "b": 12.638, "c": 4.858}, "sites": [["La", "2a", 0, 0, 0], ["La", "4g", 0.1257, 0.3029, 0], ["La", "4h", 0.1957, 0.5672, 0.5], ["Rh", "2c", 0, 0.5, 0], ["Sn", "4h", 0.0855, 0.8289, 0.5]], "relaxed_in": "r²SCAN", "starting_structure": "a calculated one from the Alexandria database"}, "values": {"unscreened_plasma_energy_of_free_electrons_eV": 1.85, "least_unscreened_plasma_energy_over_polarisations_eV": 1.48, "polarisation_of_plasmon_and_onset": "along c", "lowest_plasmon_eV": 11.85, "interband_onset_eV": null, "reflectance_percent": {"450 nm": 44, "550 nm": 47, "633 nm": 49, "650 nm": 49}, "permittivity_at_633_nm": {"ε1": 2.0, "ε2": 17}, "interband_ε2": {"0.5 eV": 52, "0.75 eV": 31, "1 eV": 27, "1.25 eV": 23, "1.5 eV": 20, "2 eV": 16, "3 eV": 12, "5 eV": 9.0}, "colour_CIELAB": {"L*": 74, "a*": 1, "b*": 3, "C*": 4}, "sunlight_absorbed_by_an_opaque_piece_percent": 49, "daylight_through_a_10_nm_film_percent": 30, "width_of_hyperbolic_range_eV": 0.0, "absorption_of_a_small_sphere_in_water_um2_per_um3": {"400 to 700 nm": 17, "700 to 1350 nm": 6.3}, "mean_interband_ε2_from_800_to_2500_nm": 28}, "ground_state": {"method": "r²SCAN", "program": "dft", "energy_above_hull_meV_per_atom": 0, "magnetic_order": "none"}, "notes_on_the_results": {"notes": ["The free electrons' plasma energy is 1.85 eV (1.9 along a, 1.5 along b and 2.1 along c). The plasmon is given for light polarised along c, where the crystal conducts best. That polarisation's ε₁ first rises through zero at 1.01 eV, but with an ε₂ of 22 that is too damped to count as a plasmon. The lowest zero that is sharp, or has little loss, is the plasmon at 11.85 eV.", "For light polarised along c, the ε₂ of the transitions between bands is already over 1 at 0.3 eV, the lowest energy that is looked at, so no onset is given. A clear window, in which it stays under 1 just above the plasmon, is looked for only where the plasmon lies under 5 eV.", "At 633 nm, depending on the polarisation, it reflects 49% along a, 52% along b and 44% along c, a contrast of 8 points.", "The absorption of a small sphere of it in water has no strong, clear peak between 0.5 and 5 eV, but rises to 58 μm² per μm³ by 5 eV. The sphere's plasmon needs ε₁ near −3.5 and a small ε₂.", "From 3.93 eV to 4.92 eV, ε₁ is negative for one polarisation and positive for another, and that is the widest of several such stretches. But to count as hyperbolic it has to be larger in size than ε₂ in both, and no such range is 0.05 eV wide. Within that stretch it comes nearest at 4.28 eV, where ε is −0.91 + 8.0i along a, 0.09 + 8.0i along b and 1.6 + 8.8i along c."]}, "run_times": {"this_property": ["r²SCAN single point with independent-particle optics (16 atoms, 126 k-points, 63-point k-mesh for the optics, 370 bands, k·p interpolation between the k-points): 93 s on 16 vCPUs (AMD EPYC)."]}}